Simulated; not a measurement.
{"formula": "LaCo3Si2", "space_group": "Imma", "property": "plasma frequency and Fermi velocity", "method": {"name": "r²SCAN", "program": "The DFT code and BoltzTraP2 26.3.1", "known_error": "In our tests on 28 metals, its plasma frequencies missed the measured ones by 13% in the median and were mostly too high, most of all in the magnets Fe and FeSn, at 1.7 and 2.6 times the measured."}, "notes": ["BoltzTraP2 interpolated the bands from 531 irreducible k-points. The sums over the Fermi surface are at 300 K, without spin–orbit coupling. The plasma frequency is Drude's, unscreened. All electrons are taken to have one mean free path λ, which isn't calculated. Correlations that make electrons heavier are left out.", "The remaining notes are on the crystal's structure and ground state.", "r²SCAN puts the magnetic metals Cr, Fe and Co too low in energy beside many of their compounds, so one that has been made can seem unstable, most of all where that element is among its competing phases."], "structure": {"cell": {"a": 6.733, "b": 9.351, "c": 5.373}, "sites": [["La", "4e", 0, 0.25, 0.7097], ["Co", "4c", 0.25, 0.25, 0.25], ["Co", "8f", 0.2823, 0, 0], ["Si", "8h", 0, 0.0779, 0.1992]], "relaxed_in": "r²SCAN", "starting_structure": "a calculated one, made by putting other elements into a structure from the Materials Project or the Crystallography Open Database and relaxing it with the learned potential PET-OMat"}, "values": {"plasma_frequency_eV": 2.5, "rms_fermi_velocity_1e5_m_per_s": 3.88, "resistivity_times_mean_free_path_1e-16_ohm_m2": 32.3, "lowest_plasma_frequency_eV": 2.1, "highest_plasma_frequency_eV": 3.04, "resistivity_times_mean_free_path_along_best_axis_1e-16_ohm_m2": 22.6, "resistivity_times_mean_free_path_along_worst_axis_1e-16_ohm_m2": 43.5}, "ground_state": {"method": "r²SCAN", "program": "dft", "energy_above_hull_meV_per_atom": 37, "magnetic_order": "none"}, "notes_on_the_results": {"notes": ["The plasma frequency is 3.04 eV along a, 2.25 along b and 2.10 along c, with a root mean square of 2.50. On their own k-mesh, these sums have 0.22 states per eV and atom at the Fermi level.", "The resistivity times λ is 22.6 × 10⁻¹⁶ Ω m² along a, 39.2 along b and 43.5 along c, with a harmonic mean of 32.3."]}, "run_times": {"this_property": ["r²SCAN single point with band energies, 5 runs (12 atoms, 288 k-points): from 7 s (bands at 102 k-points) to 36 s (bands at 320 k-points) on 16 vCPUs, summing to 1.9 min.", "BoltzTraP2, band interpolation and Boltzmann transport, 3 runs (12 atoms, 6 bands): from 4 s (102 irreducible k-points) to 5 s (531 irreducible k-points) on 4 vCPUs (AMD EPYC), summing to 13 s.", "Together these used 32 vCPU-minutes."]}}